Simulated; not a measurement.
{"formula": "LiSrAlF6", "space_group": "P2_1/c", "property": "spin–orbit splittings at the band edges", "method": {"name": "r²SCAN with spin–orbit coupling", "program": "dft", "known_error": "In our tests on 11 semiconductors with no atom heavier than tellurium, r²SCAN's split-off energies were typically 5% under the measured ones (in Carrier and Wei, arXiv:cond-mat/0403409), while its gaps are usually too narrow, and its spin splittings have had only one test against measurement (Sakano et al., arXiv:1205.3005)."}, "notes": ["The bands, and so the gap, were made self-consistent with spin–orbit coupling, with no atom moved.", "The crystal has an inversion, which with time reversal keeps every level twofold, so no band's spins are split.", "Coordinates of k are in the reciprocal axes of the conventional cell.", "The remaining notes are on the crystal's structure and ground state.", "The gap of a halide in r²SCAN is typically 25 to 35% too narrow, by our tests."], "structure": {"cell": {"a": 5.032, "b": 10.172, "c": 8.38, "beta": 90.72}, "sites": [["Li", "4e", 0.2418, 0.0743, 0.1646], ["Sr", "4e", 0.1752, 0.6802, 0.0254], ["Al", "4e", 0.2668, 0.0986, 0.761], ["F", "4e", 0.0338, 0.5155, 0.8177], ["F", "4e", 0.0967, 0.2426, 0.2292], ["F", "4e", 0.1332, 0.1061, 0.9564], ["F", "4e", 0.3626, 0.1115, 0.5545], ["F", "4e", 0.3979, 0.5664, 0.2824], ["F", "4e", 0.4251, 0.6645, 0.6765]], "relaxed_in": "r²SCAN", "starting_structure": "a calculated one from the Materials Project"}, "values": {"r²SCAN_gap_without_the_coupling_eV": 8.36, "r²SCAN_gap_with_the_coupling_eV": 8.37, "valence_top_at": "near k = (0.17, 0, 0.25)", "conduction_bottom_at": "Γ", "valence_spin_splitting_meV": 0, "valence_spin_splitting_coefficient_α_eV_Å": 0, "conduction_spin_splitting_meV": 0, "conduction_spin_splitting_coefficient_α_eV_Å": 0}, "measured": ["Measured on LiSrAlF6 (P-31c): optical gap 10.4 eV (optical absorption edge)."], "ground_state": {"method": "r²SCAN", "program": "dft", "energy_above_hull_meV_per_atom": 10, "magnetic_order": "none"}, "notes_on_the_results": {"notes": ["Without the coupling, neither edge is a threefold level that lies clear of the other bands, so no split-off energy is given.", "The remaining notes are on the crystal's structure and ground state.", "The crystal lies 10 meV per atom above another structure of this formula, one from the Materials Project in space group P-31c."]}, "run_times": {"this_property": ["r²SCAN+SOC single point with band energies (36 atoms, 24 k-points, with a search for the band edges over many further k-points): 26 s on 16 vCPUs (AMD EPYC)."]}}